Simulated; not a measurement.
{"formula": "YPO4", "space_group": "I4_1/amd", "property": "point defect", "of": {"defect": "Mg on Y's site"}, "method": {"name": "r²SCAN supercell at one k-point, searched from several starting structures in PBEsol, corrected for its size, and set against HSE06's band edges", "program": "VASP 6.6.1, with our DFT code for the band edges and the permittivity, and pydefect 0.10.1 for the correction", "known_error": "Twenty-four acceptors' levels were 0.26 eV from measured ones on average, and mostly too deep, and localised holes were up to 0.8 eV too deep; formation energies were 0.5 eV off for Schottky and Frenkel pairs, nearly all in halides, and a like calculation of neutral oxygen vacancies was 0.8 eV off."}, "notes": ["Charges from +1 to −1 were calculated, in a supercell of 72 atoms whose images lie 9.8 Å apart. There, at one mean-value k-point, away from Γ, VASP relaxed eight defect structures with PBEsol, and then, with r²SCAN, the best at each charge that the defect held. A relaxation stops, often at its first step in the second functional, once it is predicted to gain under 4 meV more in the first or 8 meV in the second, and that gain is counted. One that runs out of steps may have up to 50 meV left. The size correction (after Kumagai and Oba) uses a static permittivity of 8.2 to 9.3 by axis.", "The remaining notes are on the crystal's structure and ground state.", "The gap in r²SCAN is typically 20 to 30% too narrow, by our tests."], "caution": "Some of these results are doubtful; see the notes after them.", "values": {"host_band_gap_eV": 7.82, "stable_charges": [0, -1], "further_charges_may_be_stable": true, "transition_levels": [{"charges": "0/-1", "above_valence_band_eV": 1.36, "below_conduction_band_eV": 6.46, "kind": "hole localised at the defect"}], "formation_energy_with_fermi_level_at_valence_band_top_eV": {"0": 2.27, "-1": 3.63}, "formation_energy_with_fermi_level_in_mid_gap_eV": -0.29, "growth_for_these_energies": {"favours_the_defect": "most", "chemical_potentials_from_elements_at_0_K_eV": {"Mg": -5.52, "Y": -9.53}, "in_equilibrium_with": ["O₂ gas at 1000 K and 1 bar", "solid Mg₂P₂O₇ from the Materials Project"]}, "unpaired_electrons": {"0": 1, "-1": 0}, "capture_of_a_carrier": {"charge_before": 0, "captures": "electron", "zero_phonon_line_eV": 6.46, "relaxation_energy_eV": 1.35, "mean_phonon_energy_meV": 77, "huang_rhys_factor": 17.5, "classical_barrier_to_nonradiative_capture_eV": 4.83, "emission_peak_if_radiative_eV": 5.11, "emission_width_at_300_K_eV": 0.8}}, "structure": {"origin_choice": 2, "cell": {"a": 6.904, "c": 6.026}, "sites": [["Y", "4a", 0, 0.75, 0.125], ["P", "4b", 0, 0.25, 0.375], ["O", "16h", 0, 0.0754, 0.2157]], "relaxed_in": "r²SCAN", "starting_structure": "a measured one from the Crystallography Open Database"}, "ground_state": {"method": "r²SCAN", "program": "our DFT code", "energy_above_hull_meV_per_atom": 0, "magnetic_order": "none"}, "notes_on_the_results": {"notes": ["Aligned by the mean electrostatic potential, HSE06's valence-band top lies 0.83 eV below r²SCAN's, and its conduction-band bottom 0.38 eV above r²SCAN's, whose gap is 6.61 eV with the supercell's settings. Unless it is said below, a deep level stays put while those edges move, so its depth changes by that edge's shift.", "At the level (0/−1) the hole is localised on a single O (one with 1 Mg, 1 P and 1 Y neighbours). Its energy is taken from the orbital that it empties, in the distorted cell with that orbital filled, since r²SCAN would spread it out, and moves with the valence-band top from r²SCAN to HSE06. It isn't known whether the defect can turn positive, since no starting structure put a second hole into the first one's distortion.", "At a charge of −1, it has 8 O at 2.25 to 2.39 Å, where Y had 8 O at 2.31 to 2.38 Å. At a charge of 0 the defect has the localised hole. 68% of its orbital is on one O, with 22% in all on two more O nearby. The first O's bond to P, of 1.53 Å, lengthens by 0.05 Å, its bond to Y, of 2.26 Å, lengthens by 0.16 Å, and its bond to Mg, of 2.36 Å, lengthens by 0.39 Å. The O moves 0.22 Å relative to those neighbours.", "At a charge of 0 the defect can capture an electron from the conduction-band bottom, which frees 6.46 eV. The atoms then move, by 2.5 amu^½ Å in mass-weighted distance, and give 1.35 eV to phonons, so the emission peaks at 5.11 eV. Of that relaxation, 0.42 eV is the correction for the cell's size, mostly for the ions' polarisation beyond it. The motion and its forces are only those within the cell. By the forces that set off that motion, the phonons' mean energy is 77 meV, and so the Huang–Rhys factor is 18. That makes the band 0.76 eV wide at half its height in the cold, and 0.80 eV at 300 K. The two states' parabolas cross 4.8 eV up, which is the classical barrier to capture without light. Any error in HSE06's gap passes into these energies. Stiff modes rule the phonons' mean energy, so the Huang–Rhys factor is a lower bound. The electron is taken from its band's edge, though by this method it first traps itself in this crystal, by 0.53 eV, which would lower the zero-phonon line by as much. In our tests in GaN, this method's emission peaks were 0.15 to 0.9 eV too low.", "By this method a hole also traps itself in the perfect crystal, by 0.53 eV, so no more than the rest of its depth binds it to the defect.", "O₂ is taken as no richer than at 1000 K and 1 bar, and all else is at 0 K. With the Fermi level less than 4.20 eV below the conduction-band bottom its energy is below zero, so it would form until it had pushed the Fermi level back.", "Only the nearest neighbours are listed, so longer bonds may be left out. HSE06 often makes so wide a gap too narrow, by a few tenths of an eV or, in the widest, by over 2 eV, so levels may lie further from one edge or both than is given, and one just inside the true gap may be missed. The edges' error also passes into the formation energies of charged states, and of those with a shallow or localised carrier.", "The remaining notes are on the crystal's structure and ground state.", "Learned potentials relaxed some other structures of this formula and put them higher, and DFT didn't calculate them, so one may still be lower."]}, "run_times": {"this_property": ["Our DFT code, r²SCAN single point (12 atoms, 4×4×4 k-mesh): 6 s on 4 vCPUs (AMD EPYC).", "Our DFT code, HSE06 single point with band energies (12 atoms, 32 k-points, bands at 3 k-points): 19 s on 16 vCPUs (AMD EPYC).", "Our DFT code, r²SCAN single point with band energies (12 atoms, 5×5×5 k-mesh, bands at 4 k-points): 7 s on 4 vCPUs (AMD EPYC).", "Our DFT code, r²SCAN DFPT Γ-point phonons, permittivity and Born charges with their ground state (12 atoms, 4×4×4 k-mesh, further k-points of its own for the field's response): 24 s on 16 vCPUs (Intel Xeon).", "pydefect, finite-size charge corrections, 14 runs: 2 to 4 s each on 4 vCPUs (AMD EPYC), summing to 35 s.", "Its runs, timed or not, include those on the perfect crystal, and any on an element, but not those behind its hull of competing phases."]}}